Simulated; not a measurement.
{"formula": "Ca3ZnGa3", "space_group": "C2/m", "property": "optical response and colour of a metal", "method": {"name": "r²SCAN", "program": "dft", "known_error": "In our tests on 21 metals, its reflectance near 633 nm missed the measured one by 4 percentage points in the median, but by 19 to 28 in copper, TiN and AuAl₂, and in an earlier test by 38 in VN."}, "notes": ["The spectrum is that of independent particles, without local fields or spin–orbit coupling. The free electrons' damping isn't calculated, but taken as 0.1 eV. The transitions between bands are smeared by 0.1 eV, and their lifetimes, which would smooth peaks and dips, are left out.", "A reflectance is a flat surface's at normal incidence, and the colour is that of its mirror reflection in daylight. They and ε are means over polarisations. The film is free-standing and has that mean ε, and the sunlight is AM1.5G. The sphere is far smaller than the wavelength, and a value for a range is a mean over photon energy. The dip is the lowest clear local minimum from 390 to 750 nm, and its place is only rough.", "The lowest plasmon is taken as the first energy at which ε₁ rises through zero with an ε₂ under 2, or under 5 if that zero is sharp. The strongest peak of energy loss can lie far higher. Over 8 eV ε₁ often grazes zero, so the plasmon can be many eV wide, and another zero could have counted. Its energy hasn't been tested against measurement."], "structure": {"cell": {"a": 10.936, "b": 4.442, "c": 14.703, "beta": 110.79}, "sites": [["Ca", "4i", 0.0381, 0, 0.3843], ["Ca", "4i", 0.1071, 0, 0.9228], ["Ca", "4i", 0.2478, 0, 0.2285], ["Zn", "4i", 0.2532, 0, 0.6027], ["Ga", "4i", 0.3686, 0, 0.4576], ["Ga", "4i", 0.3991, 0, 0.9226], ["Ga", "4i", 0.4569, 0, 0.7666]], "relaxed_in": "r²SCAN", "starting_structure": "a calculated one from the Alexandria database"}, "values": {"unscreened_plasma_energy_of_free_electrons_eV": 3.18, "least_unscreened_plasma_energy_over_polarisations_eV": 2.45, "polarisation_of_plasmon_and_onset": "in the direction in which the crystal conducts best", "lowest_plasmon_eV": 12.39, "interband_onset_eV": null, "reflectance_percent": {"450 nm": 46, "550 nm": 57, "633 nm": 58, "650 nm": 58}, "permittivity_at_633_nm": {"ε1": -5.3, "ε2": 18}, "dip_in_reflectance": {"wavelength_nm": 440, "reflectance_percent": 46}, "interband_ε2": {"0.5 eV": 56, "0.75 eV": 30, "1 eV": 20, "1.25 eV": 20, "1.5 eV": 25, "2 eV": 17, "3 eV": 9.4, "5 eV": 5.3}, "plasmonic_quality_−ε1/ε2_at_633_nm": 0.3, "colour_CIELAB": {"L*": 80, "a*": -2, "b*": 9, "C*": 9}, "sunlight_absorbed_by_an_opaque_piece_percent": 43, "daylight_through_a_10_nm_film_percent": 30, "width_of_hyperbolic_range_eV": 0.0, "absorption_of_a_small_sphere_in_water_um2_per_um3": {"400 to 700 nm": 22, "700 to 1350 nm": 6.3}, "mean_interband_ε2_from_800_to_2500_nm": 27}, "ground_state": {"method": "r²SCAN", "program": "dft", "energy_above_hull_meV_per_atom": 15, "magnetic_order": "none"}, "notes_on_the_results": {"notes": ["The free electrons' plasma energy is 3.18 eV (4.0 along b, 2.9 at 47° from c and 2.4 at 26° from a). The plasmon is given for light polarised in the direction in which the crystal conducts best. That polarisation's ε₁ first rises through zero at 2.70 eV, but with an ε₂ of 8.9 that is too damped to count as a plasmon. The lowest zero that is sharp, or has little loss, is the plasmon at 12.39 eV.", "Up to 8 eV, the mean ε₂ of the transitions between bands has a local peak of 25 at 1.6 eV. For light polarised in the direction in which the crystal conducts best, the ε₂ of the transitions between bands is already over 1 at 0.3 eV, the lowest energy that is looked at, so no onset is given. A clear window, in which it stays under 1 just above the plasmon, is looked for only where the plasmon lies under 5 eV.", "At 633 nm, by axis, ε is −9.9 + 19i at 5° from c, −3.6 + 22i nearly perpendicular to the bc plane and −2.5 + 12i along b. Depending on the polarisation, the reflectance runs from 50 to 65%, a contrast of 14 points by the unrounded values.", "The absorption of a small sphere of it in water has no strong, clear peak between 0.5 and 5 eV, but rises to 90 μm² per μm³ by 5 eV. The sphere's plasmon needs ε₁ near −3.5 and a small ε₂.", "From 0.51 eV to 1.73 eV, ε₁ is negative for one polarisation and positive for another, and that is the widest of several such stretches. But to count as hyperbolic it has to be larger in size than ε₂ in both, and no such range is 0.05 eV wide. Within that stretch it comes nearest at 1.11 eV, where ε is −6.0 + 16i along b and 8.5 + 24i at 16° from a."]}, "run_times": {"this_property": ["r²SCAN single point with independent-particle optics (14 atoms, 225 k-points, 207 bands, k·p interpolation between the k-points): 1.8 min on 16 vCPUs (AMD EPYC)."]}}